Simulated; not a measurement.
{"formula": "Cu2Au6Ge", "space_group": "C2/m", "property": "plasma frequency and Fermi velocity", "method": {"name": "r²SCAN", "program": "The DFT code and BoltzTraP2 26.3.1", "known_error": "In our tests on 28 metals, its plasma frequencies missed the measured ones by 13% in the median and were mostly too high, most of all in the magnets Fe and FeSn, at 1.7 and 2.6 times the measured."}, "notes": ["BoltzTraP2 interpolated the bands from 10473 irreducible k-points. The sums over the Fermi surface are at 300 K, without spin–orbit coupling. The plasma frequency is Drude's, unscreened. All electrons are taken to have one mean free path λ, which isn't calculated. Correlations that make electrons heavier are left out."], "values": {"plasma_frequency_eV": 5.83, "rms_fermi_velocity_1e5_m_per_s": 8.44, "resistivity_times_mean_free_path_1e-16_ohm_m2": 13.0, "lowest_plasma_frequency_eV": 5.38, "highest_plasma_frequency_eV": 6.11, "resistivity_times_mean_free_path_along_best_axis_1e-16_ohm_m2": 11.9, "resistivity_times_mean_free_path_along_worst_axis_1e-16_ohm_m2": 15.1}, "structure": {"cell": {"a": 11.576, "b": 4.007, "c": 6.554, "beta": 106.09}, "sites": [["Cu", "4i", 0.4375, 0, 0.6335], ["Au", "4i", 0.1009, 0, 0.6754], ["Au", "4i", 0.2153, 0, 0.337], ["Au", "4i", 0.3442, 0, 0.9911], ["Ge", "2a", 0, 0, 0]], "relaxed_in": "r²SCAN", "starting_structure": "a calculated one from the Alexandria database"}, "ground_state": {"method": "r²SCAN", "program": "dft", "energy_above_hull_meV_per_atom": 66, "magnetic_order": "none"}, "notes_on_the_results": {"notes": ["The plasma frequency is 6.11 eV along b, 5.96 normal to the bc plane and 5.38 along c, with a root mean square of 5.83. On their own k-mesh, these sums have 0.30 states per eV and atom at the Fermi level.", "The resistivity times λ is 11.9 × 10⁻¹⁶ Ω m² along b, 12.3 at 9° from the normal to the bc plane and 15.1 at 9° from c, with a harmonic mean of 13.0."]}, "run_times": {"this_property": ["r²SCAN single point with band energies, 22 runs (9 atoms, 288 k-points): from 13 s (bands at 153 k-points) to 29 s (bands at 1,047 k-points) on 16 vCPUs (AMD EPYC), summing to 8.1 min.", "BoltzTraP2, band interpolation and Boltzmann transport, 3 runs (9 atoms, 5 bands): from 11 s (153 irreducible k-points) to 13 s (418 irreducible k-points) on 4 vCPUs (Intel Xeon), summing to 36 s.", "BoltzTraP2, band interpolation and Boltzmann transport, 2 runs (9 atoms, 5 bands): 51 s (3,978 irreducible k-points) and 5.5 min (10,473 irreducible k-points) on 32 vCPUs (AMD EPYC).", "Together these used 5.6 vCPU-hours."]}}